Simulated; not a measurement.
{"title": "C in place of N, by its depth in InN(0001)-2×2 with In adatoms", "sort": "surface segregation", "process": "epitaxy on InN from the vapour, or its doping, pretreatment or contamination", "equation": "C (deep) + N (shallow) → C (shallow) + N (deep)", "surface": "InN(0001)-2×2 with In adatoms: the face that ends in In, with one adatom over a second-layer atom (the T4 site) and one rest atom in each 2×2 unit. It is clean.", "series": [{"series": "surface segregation, as the crystal changes (dopant: C; its sublattice: anion sites; face: (0001)-2×2 with metal adatoms; cover: none)", "what_changes": "the crystal", "here": "InN"}, {"series": "surface segregation, as the dopant changes (its sublattice: anion sites; crystal: InN; face: (0001)-2×2 with metal adatoms; cover: none)", "what_changes": "the dopant", "here": "C"}, {"series": "surface segregation, as the face changes (dopant: C; its sublattice: anion sites; crystal: InN; cover: none)", "what_changes": "the face", "here": "(0001)-2×2 with metal adatoms"}], "method": {"slab": "The slab has 10 atomic layers, and was built at the bulk's r²SCAN+rVV10 lattice constants. Its lowest two layers are held, as is the underside's ending of H on three dangling bonds in four and BF₃ on the fourth. The top's reconstruction and cover were chosen, and weren't tested against others. The dopant was relaxed from the lattice's sites. No other form, such as an interstitial, was searched for. For this record DFT relaxed all but the 45 held atoms of the slab's 144 (In₆₃B₃CH₉N₅₉F₉), in a periodic cell of 12.25 by 12.25 Å at 120° (1.30 nm²) that is 30 Å high.", "dft": "Plane-wave PAW DFT in our DFT code, with a cutoff of 570 eV (around which the plane waves fade out), a 2×2 mesh of k-points shifted from Γ by 0.5 and 0.5 of a step, Gaussian smearing of 0.02 eV and a dipole correction. Structures were converged on r²SCAN+rVV10's own forces, to 0.03 eV/Å unless a doubt says otherwise, by our optimiser, in which a learned potential only chooses the next point. Each energy is then a single point with a search for lower electronic states, magnetic ones included. The values in HSE06-D3(BJ), rev-vdW-DF2 and RPBE are such single points on r²SCAN+rVV10's structures, and not those methods' own minima or saddles. RPBE has no dispersion term, so can put a state that dispersion binds, as it does a large adsorbed molecule, far too high.", "search": "Each slab was relaxed by DFT from the built lattice, with no search for rebuilt forms, so a lower form may exist."}, "known_errors": ["This sort of step missed our check against measurements. Against 6 measured segregation enthalpies on Si(001) and Ge(001), r²SCAN+rVV10 was off by 0.29 eV on average (53% of their mean size), and too low in 4. On the same structures the error was 0.30 eV (53%) in HSE06-D3(BJ), 0.26 eV (47%) in rev-vdW-DF2, 0.28 eV (51%) in RPBE. Of 9 differences over 0.3 eV between those cases, r²SCAN+rVV10 had the right sign in 8, and was off by 0.39 eV (72%) on average. The references are all one laboratory's, from growth that may not have reached equilibrium, and no compound was checked.", "On our structures, mostly of non-metals, VASP's single points repeated 133 of r²SCAN+rVV10's barriers to 0.008 eV on average (1% of their mean size), and 159 reaction energies to 0.012 eV (1%). A finer k-mesh moved such values by under 0.01 eV on average (under 1%), and by 0.17 eV at most.", "Segregation energies can depend more on the k-mesh than that average, where the dopant gives a carrier. A dopant can also give its carrier to the surface's own states, and its energy then needn't have levelled off by the deep reference's layer.", "Energies are electronic ones, extrapolated to no smearing, with no zero-point, thermal or entropy terms and no spin–orbit coupling. They hold for this slab and coverage, and the slab's size wasn't varied for this case."], "doubts": ["This thin slab has an unscreened field from the crystal's polarisation, which a thick film lacks. It shifts a charged dopant's energy with depth, so these values aren't a thick film's.", "Some of these results are doubtful; see the notes after them."], "values": [{"quantity": "segregation energy to the second atomic layer", "definition": "The neutral slab's energy with the C atom there, less that with it in the sixth atomic layer, so it's negative where the shallower site is favoured. There is one C atom to 130 Å² of the face, so neither state is the dilute bulk's. Where a layer has several such sites, the lowest counts.", "eV": {"r²SCAN+rVV10": -0.65, "HSE06-D3(BJ)": -0.62, "rev-vdW-DF2": -0.65, "RPBE": -0.7}, "agreement": "The slab's 3 methods with dispersion agree on the sign, and span 0.03 eV, or 5% of r²SCAN+rVV10's value. RPBE, without dispersion, has the same sign as r²SCAN+rVV10."}, {"quantity": "segregation energy to the fourth atomic layer", "definition": "As for the value before, at this site.", "eV": {"r²SCAN+rVV10": -0.21, "HSE06-D3(BJ)": -0.2, "rev-vdW-DF2": -0.2, "RPBE": -0.23}, "agreement": "The slab's 3 methods with dispersion agree on the sign, and span 0.01 eV, or 5% of r²SCAN+rVV10's value. RPBE, without dispersion, has the same sign as r²SCAN+rVV10."}], "notes": ["In HSE06-D3(BJ) the total moment of 3 of the states doesn't fit the number of electrons, since levels are partly filled over the k-points. A state with a gap may lie lower in that method.", "rev-vdW-DF2's values are less sure, since the program warned of the state “C in the fourth atomic layer” and the state “C in the sixth atomic layer” (unconfirmed state).", "RPBE's values are less sure, since the program warned of the state “C in the fourth atomic layer” and the state “C in the sixth atomic layer” (unconfirmed state)."], "states": {"about": "All of these are r²SCAN+rVV10's, unless a key names another method. An atom's number is its place in the cell, and a bonded neighbour is any atom within about 1.3 times the sum of the covalent radii, which at a saddle can be a mere contact. Atoms' moments are Hirshfeld's. A slab's gap and edges are those of the whole thin slab at its k-points, surface states and underside included, so they aren't the material's own. Those points omit Γ, so they can overstate even the slab's gap, and serve only to compare states. The dipole is the whole cell's, and is positive where its positive end is on top.", "each": [{"state": "C in the second atomic layer", "formula": "In₆₃B₃CH₉N₅₉F₉", "forms_relaxed_by_dft": 2, "bonded_neighbours_Å": {"C17": "In3 2.13, In7 2.14, In6 2.14, In29 2.27"}, "bader_charges_e": {"C17": -1.42}, "moments_muB": {"cell": 2.0, "In143": 0.35, "In144": 0.35, "In7": 0.19, "In6": 0.19}, "gap_eV": {"r²SCAN+rVV10": 0.0, "HSE06-D3(BJ)": 0.0}, "dipole_e_Å": 1.78, "positions_Å": "In3 0.99 1.72 19.90; In6 4.13 3.52 20.08; In7 0.98 5.34 20.08; C17 2.05 3.55 19.60; In29 2.04 3.54 17.32"}, {"state": "C in the fourth atomic layer", "formula": "In₆₃B₃CH₉N₅₉F₉", "forms_relaxed_by_dft": 2, "bonded_neighbours_Å": {"C39": "In29 2.16, In27 2.17, In25 2.17, In51 2.22"}, "bader_charges_e": {"C39": -1.55}, "moments_muB": {"cell": 2.0, "In144": 0.32, "In143": 0.31, "In9": 0.25, "In6": 0.22}, "gap_eV": {"r²SCAN+rVV10": 0.0, "HSE06-D3(BJ)": 0.0}, "dipole_e_Å": 1.87, "positions_Å": "In25 2.07 -0.06 17.25; In27 -1.09 1.76 17.25; In29 2.06 3.58 17.24; C39 1.01 1.76 16.73; In51 1.02 1.77 14.51"}, {"state": "C in the sixth atomic layer", "formula": "In₆₃B₃CH₉N₅₉F₉", "forms_relaxed_by_dft": 2, "bonded_neighbours_Å": {"C65": "In54 2.14, In51 2.14, In55 2.14, In77 2.16"}, "bader_charges_e": {"C65": -1.51}, "moments_muB": {"cell": 2.0, "In143": 0.32, "In142": 0.31, "In11": 0.24, "In6": 0.23}, "gap_eV": {"r²SCAN+rVV10": 0.0, "HSE06-D3(BJ)": 0.0}, "dipole_e_Å": 2.03, "positions_Å": "In51 1.02 1.77 14.42; In54 4.08 3.53 14.39; In55 1.02 5.31 14.38; C65 2.04 3.53 13.75; In77 2.04 3.53 11.59"}]}, "notes_on_the_results": {"doubts": ["In the deep reference the dopant's carrier lies mostly on atoms of the surface. So that is no neutral dopant in the bulk, and each value depends on the reference's depth, through the two charges' attraction.", "The program warned of the electronic state or energy of the state “C in the fourth atomic layer” (unconfirmed state)."]}, "run_times": ["r²SCAN+rVV10 relaxation in our DFT code, with the learned potential PET-MAD choosing the steps, 6 runs (144 atoms): 2,217 to 4,334 s each on 32 vCPUs (AMD EPYC, Intel Xeon).", "r²SCAN+rVV10 single point in our DFT code, with a search for lower electronic states, 6 runs (144 atoms): 601 to 1,572 s each on 32 vCPUs (AMD EPYC, Intel Xeon).", "rev-vdW-DF2 single point in our DFT code, with a search for lower electronic states, 3 runs (144 atoms): 738 to 1,351 s each on 32 vCPUs (AMD EPYC, Intel Xeon).", "RPBE single point in our DFT code, with a search for lower electronic states, 3 runs (144 atoms): 669 to 1,828 s each on 32 vCPUs (Intel Xeon).", "HSE06-D3(BJ) single point in our DFT code, with a search for lower electronic states, 3 runs (144 atoms): 38 to 43 s each on one H100."]}